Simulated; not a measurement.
{"film": "amorphous In–Sn–Zn oxide (In:Sn:Zn = 1:1:1)", "defect": "one added H", "series": "Added H atoms in amorphous In–Sn–Zn oxide (In:Sn:Zn = 1:1:1), from site to site", "method": "Plane-wave PAW DFT in our DFT code, at the one k-point (¼, ¼, ¼) and at the film's own fixed lattice. r²SCAN found the structures, with the middle of a smooth cutoff at 330 eV in the searches and then at 540 eV. HSE06, DD-PBE0 and HISS are single points at those structures, at 510 eV. DD-PBE0 has 1/ε∞ = 0.256 of exact exchange, by the film's calculated ε∞, and HISS is a double range-separated hybrid. An even number of electrons was relaxed without spin, and then tested for a lower magnetic state in r²SCAN, but in the hybrids only at saddles with a narrow gap. \"HSE06, relaxed\" is no single point, but has each structure converged again in HSE06. At each charge DFT relaxed starting structures about the site, and for a full shell that stayed there a learned potential proposed more. The lowest form at the site was taken, which needn't be the lowest in the cell. Where hops were searched, it then settled, step by step, into any lower minimum that it reaches with its electrons kept, either over less than 0.2 eV or, if that minimum is no hop away, by a way no higher than its lowest hop. Values are for the settled form unless they say otherwise. H was searched throughout one sphere, of radius 3.5 Å about an O, so its forms lie at different places. At +1 it's a hydroxyl. At −1 it was searched as H⁻ on metal, and separately as a hydroxyl beside two electrons that metals trap within 4.2 Å of the H, and a level takes the lower of those in each method unless it says otherwise. That second search mostly began by drawing two metals together as the O between them made way, or by making room for a lone pair on any Sn, Sb or Ge. It had no learned potential, hops or settling, so how fast its form arises is unknown, and charge 0 wasn't started from it. A formation energy has the Fermi level at the conduction edge, counts O from ½O₂ and H from ½H₂ at rest, and has Kumagai and Oba's correction for a charge's images. A level (q/q′) is the Fermi level at which those charges tie. Levels are counted from the same method's conduction edge in the perfect cell, with its atoms at rest, so a negative one is in the gap and a positive one in the band. That edge is at Γ, from a 2×2×2 mesh. Electrons that spread over more than a quarter of the atoms are the band's, and give no value. Atoms' shares and charges, lengths and harmonic wavenumbers are r²SCAN's. A free energy adds the ideal gas and three modes for each atom that comes or goes, and no other change in the film's vibrations or edges. To see whether the glass itself had relaxed, each full shell's form was undone, with any missing O put back in the best of up to 25 holes. A form one hop away wasn't, and may include such a gain. It's the end of one of the lowest few hops, and others may end lower. A metal counts as bonded to O and to H within 2.65 and 2.45 Å for In, 2.6 and 2.35 Å for Sn and 2.5 and 2.25 Å for Zn. A bond to O is broken or made if it passes that by 0.15 Å on both sides. Coordinates are in Å from the O, the vacant site, the H or the middle of two H.", "film's_making": "The film is modelled by 6 cubic and periodic cells of 150 atoms, with no surface and no hydrogen of their own. They're fully oxidised (In at +3, Sn at +4, Zn at +2), so no cation dopes them, and they have no carriers. A learned potential cooled each from a melt, at 30 K/ps from 1,900 to 700 K, at no pressure. Its cations began mixed at random, and cells so small can't show whether they would separate. 1 more of this film's cells was dropped for beginning to crystallise. r²SCAN relaxed the cells to zero pressure, though a cube keeps a shear stress, mostly of 1 to 2 GPa, and aged them: it put a vacancy (neutral, and +2) or a proton at each O, or a hydride beside each metal atom, relaxed, undid that and relaxed again, and kept forms that were over 0.04 eV lower with no O–O or metal–metal bond. A wider search can still find lower ones. A sputtered or ALD film isn't made so, and its structure may differ.", "known_errors": "A random sample of defects was repeated, across some tens of amorphous oxides of In or Sn with various other cations. At the same structures, 34 r²SCAN levels differed in VASP by 0.03 eV, and 70 formation energies by 0.05 (root mean squares; 2 and 4% of the gap). From each method's conduction edge, 136 levels lay on average 0.53 eV higher in r²SCAN than in the RPA with G₀W₀'s edge, and 0.38 higher in HSE06 (20 and 14% of G₀W₀'s gap). DD-PBE0's and HISS's differed from the RPA's by 2 and 4% of it (root mean squares), though their gaps are 19 and 23% wider. None of those was a one-electron level, or that of a hydroxyl's own search. At 16 sites in ten oxides with other cations than In, Ga and Zn, about 50% more starts were added to r²SCAN's search for a hydroxyl at −1. Fourteen kept their energy within 0.05 eV. One came out 0.09 eV higher, and one 0.74 lower, which lowers its level by about a third of r²SCAN's gap. The following tests are of the same methods in amorphous In–Ga–Zn oxides. At 34 sites r²SCAN's search was repeated with twice the effort and another seed. Of their 60 forms, 49 kept their energy within 0.05 eV. Seven came out lower, by up to 0.4 eV (about 30% of r²SCAN's gap), and four higher, by up to 0.75. Forms in five compositions were relaxed again in cells eight times as large, in r²SCAN at the lower cutoff and with no new search. Some bare vacancies then gave their electrons to the band, and fell by 0.4 to 1.5 eV (30% of r²SCAN's gap or more), so the small cell can hold forms that a film wouldn't. They were all three neutral ones whose filled level lay within 0.3 eV of the conduction edge, three of 13 from there to 0.7, and seven of nine at +1 within 0.6, but none of 13 deeper forms. With electrons kept at the defect, 39 levels moved by 0.05 eV (root mean square; 4% of that gap), and 81 formation energies by 0.06, but 20 others, in which more than five atoms move over 0.5 Å, by 0.18 (15%). Those tests were made before the hydroxyl was searched at −1. With about twice the starts its energy stayed within 0.05 eV at 17 of 24 sites, fell at six, by up to 0.3 eV (about 25% of r²SCAN's gap), and rose at one, by 0.4. A site then also starts from the whole cell's other minima, which lowered about one in eight, by a median of 0.3 eV and up to 1.2. Others may be missed by as much. In cells eight times as large, 20 forms with two electrons trapped beside one H were relaxed again too. Five of the nine whose filled level lay over r²SCAN's conduction edge or within 0.3 eV of it gave them to the band, but none of 11 deeper ones. With their electrons kept, their levels moved by 0.05 eV (root mean square; 3% of r²SCAN's gap). With the hydroxyl, 13 r²SCAN levels differed in VASP by 0.02 eV (2% of the gap), and 11 lay on average 0.57 eV over the RPA's, HSE06's 0.36 over, DD-PBE0's 0.04 under and HISS's 0.06 over (19, 12, 1 and 2% of G₀W₀'s gap). The correction for images puts its whole charge at the H, which by a model of two point charges lowers its level by about 0.02 eV.", "lab_check": "Nothing that this method gives for defects in this film has been checked against measurements. Against six measured amorphous oxides with Sn or Mg, HSE06's gaps were on average 31% too narrow, and HISS's and DD-PBE0's 12 and 15% off (root mean squares). What follows is of the same method in oxides of In, Ga and Zn alone. We found no measured thermodynamic level or formation energy of this defect in an amorphous film, so those and their trends with composition are unchecked. r²SCAN and HSE06 make H a shallow donor in crystalline ZnO, In₂O₃ and β-Ga₂O₃, as H or muonium is observed to be, while DD-PBE0 and HISS put its (+1/−1) level 0.3 eV under β-Ga₂O₃'s conduction edge. In dense amorphous InGaZnO₄ each method makes the lowest H⁺ stabler than the lowest H⁻ up to the conduction edge, in all eight cells, and in HSE06 no neutral atom was stable at any of 58 sites, as measured carriers and muons imply. A hydroxyl beside two trapped electrons, which was searched after that check, is stabler than the cell's lowest H⁺ at the edge in one of them in DD-PBE0 and HISS, and in none in r²SCAN or HSE06. With no bar set, H⁻'s filled level there (at the 50 or so sites where it stood out from the valence band) was on average 27% shallower in HSE06 than a measured state that grows with H but may be OH's, and 3 to 6% deeper in HISS and DD-PBE0. Five of hydrogen's harmonic wavenumbers in crystalline ZnO and In₂O₃ were 5.3% from measured ones in r²SCAN (root mean square, with the stretches' anharmonicity taken out), which just misses our bar of 5%. HSE06's gap of amorphous InGaZnO₄ is 21% under measured ones, and DD-PBE0's and HISS's are 8 to 9% over.", "cell": {"atoms": "In20 Sn20 Zn20 O90", "side_Å": 12.36, "film's_density_g/cm³": 6.49}, "site": "cell 3, site 120, an O that was chosen at random, apart from its cell's others", "cell's_gap_eV": {"r²SCAN": 1.15, "HSE06": 2.19, "DD-PBE0": 2.94, "HISS": 3.1, "HSE06, relaxed": 2.28}, "calculated_static_permittivity_in_the_correction": 15.0, "charges": [{"charge": "+1", "starting_structures": "54, of which 9 went to another place or bonding", "hydrogen_is": "a hydroxyl", "hydrogen": [{"nearest_O_Å": 0.976, "next_O_Å": 2.22, "between_those_O_Å": 2.8, "nearest_O's_metals": "Zn at 1.98 Å (4 O), Zn at 2.09 Å (5 O), In at 2.27 Å (7 O)", "Bader_charge_e": 0.59}], "from_the_chosen_site_Å": 2.58, "film's_change": {"furthest_move": "O by 1.30 Å", "move_over_0.5_Å": "2 O, 1 Zn and 1 In", "bonds_broken": "2 Sn–O and 2 Zn–O", "bonds_made": "2 In–O and 2 Zn–O"}, "atoms_within_3.5_Å_xyz": "H 0.00 0.00 0.00; O -0.39 0.87 0.20; O -0.54 -0.94 -1.94; O 1.07 -1.97 0.01; Zn 0.82 1.59 1.59; In -0.59 1.18 -2.04; Zn -0.34 -2.05 1.34; Zn -2.44 0.54 0.41; O -2.07 -1.43 0.43; O 1.39 2.05 -1.65; O 2.28 0.25 2.01; O -2.77 0.36 -1.55; Sn 0.71 -2.54 -1.92; Sn -2.42 -1.73 -1.60; In 2.80 -1.68 1.08", "H's_wavenumbers_cm⁻¹": [3550, 998, 797], "formation_energy_eV": {"r²SCAN": -1.3, "HSE06": -1.27, "DD-PBE0": -0.95, "HISS": -0.99, "HSE06, relaxed": -1.23}, "of_which_the_images'_correction_in_r²SCAN_eV": 0.08, "a_lower_form_one_hop_away": {"hop": "the proton moves to another O", "barrier_in_r²SCAN_eV": 0.52, "formation_energy_eV": {"r²SCAN": -1.35, "HSE06": -1.27, "DD-PBE0": -0.95, "HISS": -0.94, "HSE06, relaxed": -1.24}}, "to_add_for_a_free_energy_eV": {"for its H, against 0.05 bar of H₂": {"100 °C": 0.45}}}, {"charge": "0", "searched_without": "any start from the hydroxyl beside trapped electrons, which with one electron may be a form too, and the lowest", "starting_structures": "2, of which 1 trapped their charge elsewhere in the film and 1 gave electrons to the conduction band", "no_form": "r²SCAN found none here, and the hybrids weren't tried."}, {"charge": "−1", "searched_as": "H⁻ on metal", "starting_structures": "45, of which 4 went to another place or bonding and 15 gave electrons to the conduction band", "hydrogen_is": "H on metal", "hydrogen": [{"nearest_O_Å": 2.65, "its_metals": "Zn at 1.64 Å (3 O), Zn at 1.89 Å (4 O), In at 2.42 Å (6 O)", "Bader_charge_e": -0.46}], "from_the_chosen_site_Å": 3.04, "film's_change": {"furthest_move": "O by 2.31 Å", "move_over_0.5_Å": "6 O, 1 Zn, 2 Sn and 1 In", "bonds_broken": "2 In–O, 1 Sn–O and 4 Zn–O", "bonds_made": "4 In–O, 2 Sn–O and 2 Zn–O"}, "atoms_within_3.5_Å_xyz": "H 0.00 0.00 0.00; Zn 1.17 0.31 1.11; Zn -1.80 -0.54 0.14; In -0.13 -0.09 -2.42; O 1.70 0.91 -1.82; Zn 0.67 2.61 -0.87; O -2.14 0.19 1.87; O -2.18 -0.76 -1.83; O -1.52 -2.54 0.13; O -2.51 1.61 -0.24; O 0.64 0.17 2.99; O 0.01 -2.17 -2.20; O -0.65 2.19 -2.24; O 2.45 1.85 1.00; O -0.22 3.10 0.88; O 2.66 -0.96 1.60", "H's_wavenumbers_cm⁻¹": [1458, 866, 553], "formation_energy_eV": {"r²SCAN": 0.88, "HSE06": 0.79, "DD-PBE0": 0.45, "HISS": 0.32, "HSE06, relaxed": 0.75}, "of_which_the_images'_correction_in_r²SCAN_eV": 0.06}, {"charge": "−1", "searched_as": "a hydroxyl beside two trapped electrons", "starting_structures": "115, of which 87 gave electrons to the conduction band, 7 trapped their charge elsewhere in the film and 9 went to another place or bonding", "hydrogen_is": "a hydroxyl", "hydrogen": [{"nearest_O_Å": 0.974, "next_O_Å": 1.91, "between_those_O_Å": 2.69, "nearest_O's_metals": "Zn at 1.95 Å (4 O), Zn at 2.16 Å (5 O), In at 2.28 Å (6 O)", "Bader_charge_e": 0.6}], "trapped_electrons": {"of_the_highest_filled_level": "In with 3 O has 24% (and gains 0.65 e), In with 6 O has 5% (and gains 0.12 e)", "closest_of_those_metals": "In–In at 3.36 Å, against 3.42 in the perfect film"}, "from_the_chosen_site_Å": 1.8, "film's_change": {"furthest_move": "O by 1.88 Å", "move_over_0.5_Å": "3 O, 1 In and 1 Zn", "bonds_broken": "2 In–O and 3 Zn–O", "bonds_made": "2 Zn–O"}, "atoms_within_3.5_Å_xyz": "H 0.00 0.00 0.00; O 0.95 -0.13 0.16; O -1.32 -0.85 -1.10; Zn 1.11 -2.01 -0.31; O -1.75 1.56 0.65; Zn 1.74 1.88 0.06; Zn -2.26 0.86 -1.11; O 0.35 2.62 -1.04; In -1.41 0.49 2.42; O 1.14 1.81 1.95; In 1.87 -0.22 2.24; O -0.36 -3.17 0.22; O 0.61 -0.51 -3.11; In -2.32 -2.39 -0.10; O 2.00 -2.33 1.52; O 3.37 0.78 0.45", "H's_wavenumbers_cm⁻¹": [3573, 871, 659], "trapped_electrons'_Kohn–Sham_level_eV": {"r²SCAN": 0.44, "HSE06": 0.19, "DD-PBE0": -0.42, "HISS": 0.01, "HSE06, relaxed": -0.22}, "formation_energy_eV": {"r²SCAN": 1.53, "HSE06": 1.46, "DD-PBE0": 1.19, "HISS": 1.42, "HSE06, relaxed": 1.33}, "of_which_the_images'_correction_in_r²SCAN_eV": 0.09, "to_add_for_a_free_energy_eV": {"for its H, against 0.05 bar of H₂": {"100 °C": 0.43}}, "relaxed_at_+1,_in_r²SCAN_at_the_lower_cutoff": {"over_the_form_given_at_+1_eV": 0.49, "film's_furthest_atom_from_its_first_place_Å": 1.49}}], "level_(+1/−1)_from_the_conduction_edge_eV": {"r²SCAN": 1.09, "HSE06": 1.03, "DD-PBE0": 0.7, "HISS": 0.66, "HSE06, relaxed": 0.99}, "that_level_with_each_form_at_−1_eV": {"searched as H⁻ on metal": {"r²SCAN": 1.09, "HSE06": 1.03, "DD-PBE0": 0.7, "HISS": 0.66, "HSE06, relaxed": 0.99}, "searched as a hydroxyl beside two trapped electrons": {"r²SCAN": 1.41, "HSE06": 1.36, "DD-PBE0": 1.07, "HISS": 1.21, "HSE06, relaxed": 1.28}}, "that_level_with_the_lower_forms_one_hop_away_eV": {"r²SCAN": 1.12, "HSE06": 1.03, "DD-PBE0": 0.7, "HISS": 0.63, "HSE06, relaxed": 0.99}, "stable_charge_at_the_conduction_edge,_before_any_hop": {"r²SCAN": "+1", "HSE06": "+1", "DD-PBE0": "+1", "HISS": "+1", "HSE06, relaxed": "+1"}, "those_methods_agree_on_it": true, "notes": ["In the first form at −1, the film doesn't go back once the defect is undone, but in r²SCAN stays 0.63 eV over where it began.", "In the second form at −1, in r²SCAN, HSE06, HISS and relaxed HSE06, the highest filled level lies over the conduction edge or within 0.3 eV of it, so in a larger cell the band may take its electrons."], "note_on_the_runs": "A run of rough relaxations has up to four, with the time of all and the steps of the longest.", "run_times": ["rough r²SCAN relaxations of a search, in our DFT code, 66 runs (150 to 151 atoms): 71 to 3,117 s each on 4 vCPUs (AMD EPYC, Intel Xeon).", "relaxations with a learned potential, and not DFT, 2 runs (151 atoms): 6 to 7 s each on one shared H100.", "r²SCAN relaxation and single point, in our DFT code, 6 runs (150 to 151 atoms): 116 to 719 s each on 8 vCPUs (AMD EPYC, Intel Xeon).", "single points in HSE06, DD-PBE0, HISS, with the search for lower states, in our DFT code, 3 runs (150 to 151 atoms): 46 to 55 s each on one H100.", "HSE06 relaxation and single point, in our DFT code, 4 runs (150 to 151 atoms): 21 to 26 s each on one H100.", "r²SCAN force constants by finite differences, in our DFT code, 3 runs (151 atoms): 236 to 591 s each on 8 vCPUs (AMD EPYC, Intel Xeon).", "the molecule H₂ in each method, in our DFT code (2 atoms): 73 s on one H200.", "single points in HSE06, DD-PBE0, HISS, with the search for lower states, in our DFT code (151 atoms): 587 s on 16 vCPUs (AMD EPYC).", "single points in r²SCAN, HSE06, DD-PBE0, HISS, with the search for lower states, in our DFT code (150 atoms): 4,031 s on 32 vCPUs (Intel Xeon).", "single points in HSE06, with the search for lower states, in our DFT code (150 atoms): 1,138 s on 32 vCPUs (Intel Xeon)."]}